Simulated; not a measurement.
{"what": "One Ar atom of 50 eV hits hydroxylated monoclinic HfO₂(-111), with 2.3 terminal OH and 2.3 bridging OH per nm², along the normal, as an ion from a plasma would", "aimed_at": "point 1 of an evenly scattered sequence", "series": "Other records change one of the energy, the projectile, the angle, the aim and the surface.", "method": "Born–Oppenheimer dynamics on r²SCAN forces from plane-wave PAW DFT in VASP, at a cutoff of 400 eV, with the PAW files H_GW, O_GW_new, Hf_sv_GW and Ar_GW, the Γ point, Gaussian smearing of 0.08 eV and no dipole correction. Our script moved the atoms by velocity Verlet, with a varying time step. The slab was relaxed in r²SCAN, to forces of 0.04 eV/Å, and starts at rest, with no thermal or zero-point motion. The Ar arrives as a neutral atom with 50 eV far from the surface, and stands for an ion that has been neutralised on its way in. The atoms at the slab's back are on weak springs, with friction and a mass of at least 16 daltons, so that they take up the shock as a deep solid would. Atoms over 4.6 Å to the side of the first contact have a weaker friction, which takes up what would have spread sideways, unless the projectile has touched them or they're off their sites. Spin-polarised states are tried as atoms come loose. They're also tried every 70 steps while a bond is broken. From 234 fs on, up to 32 more trials come every four steps while a recoil of B, C, N, O, S, Se, Mo or W that has been torn from its bonds has no moment, or has come back with a high spin (when a lower one is tried), and up to 20 of them every ten steps while a bond is broken and there's no spin. A torn recoil counts as loose. If a trial's state is lower, and the atom or group that gains the moment is loose, that gets the difference back as motion, having been pulled back by too high a state. Otherwise the difference is lost. Whatever comes clear of the slab is taken out of the cell, and its energy is corrected for the rest of its way by calculating it and the slab apart. The run ends 60 fs after the last atom had 1 eV or was on its way out, or at a limit of time or steps. It goes on for up to 510 fs after the hardest collision while a halogen, or a projectile heavier than He, is driven in and most of the energy is potential, since it may then rebound. If a bond has changed, an atom other than H is over 2 Å from its place, or the slab has gained or lost an atom, it's then relaxed with its back held, which is a sudden quench.", "surface": "The slab was cut from the bulk crystal, with 3 trilayers, of which the lowest is held. Water was split on it, at places that were sought with the learned potential PET-MAD and ranked in r²SCAN+rVV10. Its back has the same ending, which is held too. A terminal OH can lean over to bridge two Hf at almost no change of energy, so an adsorbate can move it. On the like face of ZrO₂ every OH is bridging. For this impact it was thickened by 3.2 Å of its crystal. The cell is Hf₄₈O₁₀₂H₁₂, over 131 Å², and 14.5 Å thick. Here only 39 atoms count as its back, and the rest are free.", "known_errors": "This is one trajectory, and no yield or mean. The first collision changes smoothly with the aim and the energy, but what leaves and what damage stays can change wholly with a shift of a few tenths of an Å, as a real surface's vibrations would bring. The surface is undamaged, where one under a plasma is soon disordered. The electrons stay in their ground state, so an ion's neutralisation energy and any heating of the electrons are left out. Along the part of its path that lies no more than 1 Å outside the slab, Lindhard and Scharff's formula puts the projectile's loss to them at 4.0 eV (8% of its energy), which is only a rough guide for so slow an atom, and ignores the slab's gap, which should lessen it. The usual cells' sizes and frictions were tested with the learned potential NEP89 and a ZBL repulsion, on 780 impacts of Ar at 25 to 75 eV on 13 surfaces, against cells of about 800 to 1,500 atoms, which for the amorphous ones were wider but no deeper. The projectile's fate was the same in 97%, and the energy that it kept differed by a mean 0.4% of the impact's. Where either cell lost an atom off its top, both lost as many in about 70%. The counts of broken bonds differed by 28% of their mean. This sort of impact hasn't been checked against measurements.", "doubts": ["Some of these results are doubtful; see the notes after them."], "depths": "Depths count down from the host's top, which is the highest atom of its own elements in the slab at rest, outside any loose molecule, and are negative above that. Bonds are judged by distance.", "first_atoms_near_the_line_of_flight_in_r²SCAN": [{"atom": "O", "depth_Å": 1.75, "off_the_line_by_Å": 0.89, "bonded_to": "3 Hf", "its_shortest_bond_Å": 2.07, "Bader_charge_e": -1.31}, {"atom": "O", "depth_Å": 1.34, "off_the_line_by_Å": 1.97, "bonded_to": "3 Hf", "its_shortest_bond_Å": 2.15, "Bader_charge_e": -1.35}, {"atom": "Hf", "depth_Å": 1.94, "off_the_line_by_Å": 1.51, "bonded_to": "6 O", "its_shortest_bond_Å": 1.98, "Bader_charge_e": 2.62}, {"atom": "O", "depth_Å": 3.91, "off_the_line_by_Å": 1.63, "bonded_to": "3 Hf", "its_shortest_bond_Å": 1.98, "Bader_charge_e": -1.28}], "outcome_in_r²SCAN": "The Ar hasn't left by the end, when it's 1.0 Å beneath the host's top, with 0.4 eV of kinetic energy. Once relaxed it lies 3.2 Å above the host's top, 3.39 Å from the nearest H. Nothing leaves within 428 fs. Once relaxed, atoms of the slab that have moved by over 1 Å: 3 O and 5 H (the deepest began 1.3 Å beneath the host's top), of which 1 took a like atom's place. The furthest move is 4.32 Å. Bonds between its remaining atoms that are broken: 3 Hf–O and 2 O–H. New ones: 3 Hf–O and 2 O–H (0.97 to 2.49 Å).", "the_trajectory_in_r²SCAN": {"fs": 428, "steps": 400, "the_projectile's_greatest_depth_Å": 3.13, "its_closest_approaches_Å": {"H": 1.71, "Hf": 1.69, "O": 1.53}, "greatest_kinetic_energy_of_one_of_the_slab's_atoms_eV": {"O": {"in_the_trajectory": 12.6, "from_a_head-on_collision_of_two_free_atoms": 40.84}, "Hf": {"in_the_trajectory": 5.42, "from_a_head-on_collision_of_two_free_atoms": 29.89}, "H": {"in_the_trajectory": 1.64, "from_a_head-on_collision_of_two_free_atoms": 4.8}}, "where_the_energy_is_at_the_end_eV": {"the_motion_of_all_that_left": 0.0, "the_motion_of_all_that_stayed": 14.44, "potential_energy": 20.0, "taken_up_by_friction": 17.67, "lost_by_the_total's_error": -2.11}, "some_steps": {"columns": ["fs", "the projectile's depth, Å", "its kinetic energy, eV", "its nearest atom, Å", "the slab's kinetic energy, eV", "the potential energy, eV"], "rows": [[0.8, -2.23, 50.04, "H 3.69", 0.0, -0.03], [5.0, -1.58, 50.05, "O 3.33", 0.0, -0.05], [9.2, -0.93, 49.85, "O 2.83", 0.0, 0.15], [13.4, -0.28, 48.34, "O 2.23", 0.02, 1.63], [17.6, 0.35, 41.16, "O 1.73", 0.64, 8.18], [23.1, 1.03, 21.67, "O 1.55", 7.91, 20.44], [25.3, 1.23, 15.71, "O 1.64", 12.17, 22.17], [30.7, 1.6, 13.21, "Hf 1.83", 17.86, 18.95], [68.5, 2.86, 4.42, "O 1.98", 18.36, 27.05], [150.3, 2.93, 1.03, "H 2.41", 15.99, 29.64], [292.1, 2.03, 0.33, "O 2.32", 15.99, 23.93], [401.7, 1.38, 1.01, "H 2.23", 13.34, 21.05]]}}, "the_hardest_collision": {"about": "The step with the greatest force on the projectile, before anything had left. Its potential energy counts from the slab at rest and the projectile far away, and is a single point in each method on r²SCAN's structures.", "fs": 25.3, "depth_Å": 1.23, "nearest_atom": "O", "distance_Å": 1.64, "r²SCAN_force_eV_per_Å": 41.3, "the_projectile's_kinetic_energy_eV": 15.71, "potential_energy_eV": {"r²SCAN": 22.17, "r²SCAN+rVV10": 21.93, "PBEsol": 20.96, "RPBE": 23.02}, "the_methods'_spread": "2.06 eV, which is 4% of the impact's energy"}, "afterwards": {"about": "The slab was relaxed in r²SCAN to forces of 0.07 eV/Å, which can leave a few tenths of an eV of strain. The lasting energy is that of this slab over the untouched slab's and the free projectile's. The other methods' are single points on r²SCAN's structures.", "lasting_energy_eV (negative is downhill)": {"r²SCAN": 1.0, "r²SCAN+rVV10": 1.02, "PBEsol": 1.12, "RPBE": 0.94}, "methods_on_its_sign": "they agree", "starting_places_with_no_like_atom_within_1_Å": "2 O and 5 H", "the_projectile's_place": "-0.01 0.97 3.25", "the_furthest_moves_of_over_1_Å": ["H from 2.43 -2.82 0.56 to -1.57 -1.24 0.96", "O from 1.64 -2.79 0.00 to -1.18 -0.64 0.31", "H from -3.18 0.86 0.56 to -1.47 3.92 0.91", "H from -4.75 -0.68 -0.25 to -1.79 1.00 -0.20", "O from -1.62 1.11 -1.34 to -0.94 3.20 0.53", "O from -3.97 0.89 0.00 to -1.90 1.30 -1.14", "H from 3.09 4.53 0.56 to 1.89 5.78 0.58", "H from 1.52 3.00 -0.25 to 1.08 2.15 0.26"]}, "starting_structure": {"about": "36 atoms at and beneath the first contact, relaxed in r²SCAN. All places are in Cartesian Å, with x and y from the aim, and z from the host's top. The line of flight crosses x = y = 0 at z = 2.53.", "cell": [[11.87, 0.0, 0.0], [-4.945, 11.033, 0.0], [0.0, 0.0, 28.5]], "r²SCAN_gap_on_these_k-points_eV": 4.81, "atoms": ["H -3.18 0.86 0.56", "H 2.43 -2.82 0.56", "O 1.64 -2.79 0.00", "O -3.97 0.89 0.00", "H 1.52 3.00 -0.25", "H 0.86 -4.35 -0.25", "O 0.99 2.25 -0.67", "O -2.44 -2.47 -1.16", "O 3.83 1.21 -1.16", "O -1.62 1.11 -1.34", "O 3.98 -2.56 -1.34", "Hf -0.69 3.01 -1.72", "Hf -1.35 -4.34 -1.72", "O 0.82 -0.35 -1.75", "Hf -1.20 -0.92 -1.94", "Hf 1.90 -2.20 -1.93", "Hf -3.70 1.47 -1.94", "O -0.09 -2.73 -1.96", "O 0.57 4.62 -1.96", "Hf 2.05 1.23 -2.25", "Hf -4.21 -2.45 -2.25", "O -3.27 -0.47 -2.67", "O 3.00 3.21 -2.67", "O 2.34 -4.14 -2.67", "O 3.11 -0.61 -2.84", "O -2.49 3.07 -2.84", "O 0.30 2.11 -3.20", "O -1.15 -1.15 -3.91", "O 1.53 -2.19 -4.30", "O 2.35 1.34 -4.41", "Hf -2.93 -0.34 -4.78", "O -1.66 1.24 -5.02", "Hf 2.82 -0.65 -5.05", "Hf 0.30 1.83 -5.22", "Hf -0.23 -2.13 -5.49", "O 0.78 -0.15 -5.84"]}, "notes_on_the_results": {"doubts": ["The total energy rose by up to 2.11 eV (4% of the impact's energy).", "The run reached its limit of steps at 428 fs, so more might yet have happened."]}, "run_times": ["r²SCAN relaxation in VASP (162 atoms): 3,700 s on 32 vCPUs (AMD EPYC).", "single points of a free atom or molecule in VASP, in several spin states (r²SCAN) (1 atoms): 32 s on 16 vCPUs (AMD EPYC).", "a leg of a r²SCAN trajectory in VASP, 11 runs (163 atoms): 7,070 to 8,600 s each on 32 vCPUs (AMD EPYC).", "single points in VASP (r²SCAN, r²SCAN+rVV10, PBEsol, RPBE), 3 runs (162 to 163 atoms): 628 to 646 s each on 32 vCPUs (AMD EPYC, Intel Xeon).", "single points of a free atom or molecule in VASP, in several spin states (r²SCAN, r²SCAN+rVV10, PBEsol, RPBE) (1 atoms): 54 s on 16 vCPUs (AMD EPYC).", "r²SCAN relaxation in VASP, after an impact (163 atoms): 7,730 s on 32 vCPUs (Intel Xeon).", "r²SCAN single point in VASP, with Bader's charges by critic2 (162 atoms): 445 s on 32 vCPUs (AMD EPYC)."]}